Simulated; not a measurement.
{"film": "amorphous In–Ga–Zn oxide (In:Ga:Zn = 4:2:3)", "defect": "an oxygen vacancy", "method": "Plane-wave PAW DFT in VASP 6.6.1, with the potentials In_d, Ga_d_GW, Zn, O and H, at 450 eV, in a periodic amorphous cell of about 72 metal atoms, made self-consistent at the one k-point (¼, ¼, ¼). Each run begins with a rough one in PBEsol, which in a charged cell gives a BRMIX warning, as it starts from neutral atoms. Every run is a single point at a structure that r²SCAN relaxed in our DFT code, in a cell that a learned potential had quenched. A defect's structure is a minimum from a search about one site. It needn't be the lowest there, nor its charge the stable one. The cell has one defect for about 100 O, and a uniform background cancels any charge. Its O are matched to the perfect film's by the least movement, which also names any vacant site, and a distance from the defect is from the nearest of that site and its H. r²SCAN and LAK are meta-GGAs, and HSE06 is a screened hybrid. A quadrupole coupling, as NMR sees it, is C_Q = eQV_zz/h, where V_zz is the largest principal value in size of the electric field gradient at the nucleus, with the atoms at rest and no spin. η is that tensor's asymmetry, from 0 to 1, and near 1 the sign of C_Q means little. Q is 2.85783 for ²H, −25.58 for ¹⁷O, 772 for ¹¹⁵In, 107 for ⁷¹Ga and 122 for ⁶⁷Zn, in mb (Pyykkö, Mol. Phys. 116, 1328, 2018), the last good to 8%. The cores are frozen, so their polarisation is left out. The atoms described are any H, any hydroxyl's O, the nearest metal to any H on metal and, where electrons are trapped, the nearby metal or pair of metals whose spheres gain most s electrons in r²SCAN. Beside an H, those must also match the metals that hold the electrons in our DFT code. If that leaves no O or no metal, the most changed one is added, which is that within 4 Å whose 1s level the defect moves most, up or down. In, Ga and Zn count as bonded to O within 2.65, 2.35 and 2.5 Å, and to H within 2.45, 2.2 and 2.25, and H to O within 1.3.", "film's_making": "The film is modelled by 6 cubic, periodic and stoichiometric cells of 168 atoms, with no surface and no hydrogen of their own. A learned potential cooled each from a melt, at 10 K/ps from 1,900 to 700 K, at no pressure. 2 more of this film's cells were dropped for beginning to crystallise. r²SCAN relaxed the cells to zero pressure, though a cube keeps a shear stress of about 1 GPa, and aged them: it put a vacancy (neutral, and +2) or a proton at each O, or a hydride beside each metal atom, relaxed, undid that and relaxed again, and kept any form that was over 0.04 eV lower with no O–O or metal–metal bond. A wider search can still find lower ones. A sputtered or ALD film isn't made so, and its structure may differ.", "known_errors": "Against PySCF's r²SCAN with all electrons in 11 small molecules, the gradients at In, Ga and Zn were on average 10 to 12% too small with the usual potentials, and 2 to 4% with semicore ones, which free the next s and p shells. With either they were about 4% too small at O, and 3% too large at H. In four cells of amorphous InGaZnO₄, semicore potentials raised In's by 10%, Ga's by 9% and Zn's by 4%. No value here is corrected for that. In five defects' cells with the usual potentials, a cutoff of 600 eV or four k-points moved an element's in r²SCAN by under 1% on average. No larger cell was tried, and no second code has repeated a film.", "lab_check": "Against seven measured couplings of Zn, Ga and O in crystalline oxides and hydroxides, r²SCAN's median miss was 20%, which misses our bar of 15%, LAK's 20% and HSE06's 18%. r²SCAN's were 20 to 26% too small at three Ga, 43% at the one Zn, and up to 17% too large at three O. With semicore potentials, which we tried afterwards, its median miss was 18%. We found none at In or H, or in a film.", "series": "Quadrupole couplings: oxygen vacancies in amorphous In–Ga–Zn oxide (In:Ga:Zn = 4:2:3)", "cell": {"name": "cell 5, site 96", "atoms_with_no_defect": "In32 Ga16 Zn24 O96", "side_Å": 12.91, "film's_density_g/cm³": 6.04}, "charge": "+2", "metals_about_the_vacant_site_in_the_perfect_film": "In2Ga", "atoms_within_4_Å_of_the_defect_or_described_below,_by_their_numbers_in_this_cell,_xyz_in_Å": "the vacant site: 0.00 0.00 0.00; In 16: -0.72 -2.18 0.45; In 19: -0.99 2.05 -0.55; O 96: 1.31 -1.75 0.91; Ga 39: 2.22 -0.15 0.89; O 162: 1.00 0.70 2.17; Zn 71: -0.95 0.33 2.43; O 76: -2.07 1.32 1.07; O 154: 2.43 -0.53 -1.21; O 106: 0.11 -2.42 -1.65; O 113: -2.36 0.72 -1.70; O 89: 0.62 2.20 -1.94; O 166: -0.84 -1.67 2.58; O 161: 0.67 3.11 0.57; O 97: -2.75 -1.73 0.34; O 99: 2.89 1.58 0.51; Zn 50: 2.07 -2.50 -1.03; In 17: 1.77 0.56 -2.91; O 121: -0.16 -0.03 -3.53; Ga 35: 2.15 2.74 -0.79; Ga 44: 1.23 2.55 2.36; In 6: -3.69 0.14 -0.15; Ga 45: -0.45 -1.81 -3.29", "nuclei": [{"nucleus": "¹⁷O of atom 154", "is": "the most changed O within 4 Å", "neighbours_(and_how_many_O_each_metal_has)": "Zn at 2.01 Å (5 O), In at 2.11 Å (5 O), In at 2.12 Å (5 O), Ga at 2.15 Å (5 O)", "from_the_defect_Å": 2.77, "in_the_perfect_film": "Zn at 1.93 Å (5 O), In at 2.06 Å (6 O), In at 2.07 Å (5 O)", "moved_from_there_Å": 0.25, "in_the_perfect_film_in_r²SCAN": {"C_Q_MHz": 3.51, "η": 0.92}, "C_Q_MHz": {"r²SCAN": -2.7, "LAK": -2.58, "HSE06": -2.86}, "η": {"r²SCAN": 0.84, "LAK": 0.91, "HSE06": 0.8}}, {"nucleus": "¹¹⁵In of atom 19", "is": "the most changed metal within 4 Å", "neighbours": "O at 2.08, 2.12, 2.13, 2.24 and 2.25 Å; nearest metal Ga at 3.19 Å", "from_the_defect_Å": 2.34, "in_the_perfect_film": "O at 2.09, 2.13, 2.18, 2.21, 2.21 and 2.40 Å; nearest metal Ga at 3.20 Å", "moved_from_there_Å": 0.29, "in_the_perfect_film_in_r²SCAN": {"C_Q_MHz": 198, "η": 0.41}, "C_Q_MHz": {"r²SCAN": -225, "LAK": -222, "HSE06": -239}, "η": {"r²SCAN": 0.79, "LAK": 0.78, "HSE06": 0.8}}], "other_atoms_within_4_Å": {"columns": "the atom (and its neighbours), its distance from the defect in Å, C_Q in MHz in the perfect film in r²SCAN, the same here in r²SCAN, LAK and HSE06, and η here in r²SCAN", "rows": ["In 16 (5 O, was 6 O) 2.34 -189 247 242 261 0.09", "O 96 (In2GaZn, was In2Ga2Zn) 2.37 -2.49 -3.14 -2.96 -3.25 0.62", "Ga 39 (5 O, was 4 O) 2.39 -13.5 30.9 31.1 31.9 0.88", "O 162 (Ga2Zn) 2.48 3.47 4.11 3.78 4.32 0.46", "Zn 71 (4 O) 2.63 16.1 20.7 21.1 21.0 0.44", "O 76 (In2Zn2) 2.68 1.88 -2.89 -2.72 -3.04 1.00", "O 106 (InGaZn2) 2.93 -4.53 3.71 3.57 -3.83 1.00", "O 113 (In3Zn) 3.00 -2.40 -2.78 -2.64 -2.81 0.62", "O 89 (In3Ga) 3.00 -2.40 2.39 2.28 2.49 0.71", "O 166 (In2Zn2) 3.19 -1.82 -2.05 -1.93 -2.21 0.77", "O 161 (InGa2Zn) 3.23 -2.16 1.98 1.91 -2.04 0.96", "O 97 (In2Ga) 3.27 4.91 5.49 5.10 5.76 0.34", "O 99 (InGa2, was In2Ga2) 3.33 4.67 6.01 5.77 6.13 0.19", "Zn 50 (5 O) 3.40 -18.1 13.0 13.3 13.0 0.89", "In 17 (5 O) 3.45 170 236 234 250 0.37", "O 121 (InGaZn) 3.53 6.12 6.31 5.91 6.50 0.23", "Ga 35 (5 O) 3.57 9.2 10.0 10.0 10.4 0.58", "Ga 44 (4 O) 3.68 14.4 13.2 13.2 13.6 0.52", "In 6 (6 O) 3.69 -145 -174 -173 -184 0.32", "Ga 45 (4 O) 3.78 17.3 15.8 15.8 16.3 0.16"]}, "run_times": ["r²SCAN ground state, with core levels and field gradients, in VASP, 2 runs (167 to 168 atoms): 560 to 657 s each on 16 vCPUs (AMD EPYC, Intel Xeon).", "LAK ground state, with core levels and field gradients, in VASP (167 atoms): 899 s on 16 vCPUs (Intel Xeon).", "HSE06 ground state, with core levels and field gradients, in VASP (167 atoms): 2,814 s on 16 vCPUs (AMD EPYC)."]}